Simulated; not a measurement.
{"formula": "VP", "space_group": "Pnma", "property": "orbital make-up of the electronic states", "method": {"name": "r²SCAN, with Löwdin's projections of the states", "program": "our DFT code", "known_error": "In our tests on 61 crystals, our DFT code and VASP agreed within 0.05 eV on a centre and 1 point on a share nine times in ten, but another choice of orbitals often changes a share by 10 to 60% of itself, and typically moves a centre by 0.1 eV, or by 0.3 for an early metal's d and 0.7 for a metal's p."}, "notes": ["Our DFT code projects the states on free atoms' orbitals, made orthogonal by Löwdin's method, and our own script averages over energy, so counts and shares are approximate.", "A shell's centre is the mean energy of the middle 80% of its filled states, over all its element's atoms, and its marks are the means around their 10% and 90% points. Its count includes its share of the bonds, so a formally empty shell has one too.", "Energies are from the Fermi level, and states are counted down to −17 eV. A shell may have gaps between its marks, so its centre is a mean and needn't be a level. Weight in a distant band can pull a mark far out, and the centre too.", "Densities of states are of both spins, and are converged to about 5%, except beside narrow peaks and in dips. Those at the Fermi level are averaged over about 0.1 eV, so beside a steep edge they take in its tail.", "The rest of the states lies in shells that aren't named, such as most elements' outer s, or in no orbital, as between the atoms. Most metals' empty p shells aren't projected on, so their neighbours' counts and shares take in part of that weight."], "caution": "The crystal's structure or ground state is in some doubt; see the notes after the results.", "structure": {"cell": {"a": 5.541, "b": 3.2, "c": 6.109}, "sites": [["V", "4c", 0.0053, 0.25, 0.1912], ["P", "4c", 0.1915, 0.25, 0.5691]], "relaxed_in": "r²SCAN", "starting_structure": "a calculated one from the Alexandria database"}, "values": {"filled_shells": {"V 3d": {"electrons_per_atom": 4.0, "centre_eV": -2.13, "lower_mark_eV": -5.9, "upper_mark_eV": -0.4}, "P 3p": {"electrons_per_atom": 3.7, "centre_eV": -4.0, "lower_mark_eV": -6.7, "upper_mark_eV": -2.0}}, "states_at_the_fermi_level_per_eV_per_atom": 0.36, "mean_states_per_eV_per_atom_in_ranges_from_the_fermi_level": {"−1.5 to 0 eV": 0.66, "−0.3 to 0 eV": 0.44, "0 to 0.3 eV": 0.44, "0 to 1.5 eV": 0.76}, "shares_at_the_fermi_level_percent": {"V 3d": 84, "P 3p": 10, "the rest": 5}, "states_at_the_fermi_level_per_eV_per_atom_of_its_element": {"V 3d": 0.61, "P 3p": 0.074}}, "ground_state": {"method": "r²SCAN", "program": "our DFT code", "energy_above_hull_meV_per_atom": 39, "magnetic_order": "antiferromagnetic"}, "notes_on_the_results": {"notes": ["Within 1.5 eV of the Fermi level the density of states, per eV and atom and averaged over about 0.1 eV, is highest (1.28) at +1.20 eV. Within 1.5 eV of the Fermi level it is lowest (0.33) at −0.05 eV.", "The remaining notes are on the crystal's structure and ground state.", "The crystal lies 39 meV per atom above another structure of this formula, a measured one (COD 1539250) in space group P6_3/mmc.", "DFT often gives a metal weak moments that the real one lacks, so this one's may not be real."]}, "run_times": {"this_property": ["Our DFT code, r²SCAN single point with density of states (8 atoms, 462 k-points, 2,640-point k-mesh for the density of states, spin-polarised): 52 s on 16 vCPUs (AMD EPYC)."]}}